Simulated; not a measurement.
{"formula": "ScNbSb", "space_group": "I4/mmm", "property": "orbital make-up of the electronic states", "method": {"name": "r²SCAN, with Löwdin's projections of the states", "program": "our DFT code", "known_error": "In our tests on 61 crystals, our DFT code and VASP agreed within 0.05 eV on a centre and 1 point on a share nine times in ten, but another choice of orbitals often changes a share by 10 to 60% of itself, and typically moves a centre by 0.1 eV, or by 0.3 for an early metal's d and 0.7 for a metal's p."}, "notes": ["Our DFT code projects the states on free atoms' orbitals, made orthogonal by Löwdin's method, and our own script averages over energy, so counts and shares are approximate.", "A shell's centre is the mean energy of the middle 80% of its filled states, over all its element's atoms, and its marks are the means around their 10% and 90% points. Its count includes its share of the bonds, so a formally empty shell has one too.", "Energies are from the Fermi level, and states are counted down to −17 eV. A shell may have gaps between its marks, so its centre is a mean and needn't be a level. Weight in a distant band can pull a mark far out, and the centre too.", "Densities of states are of both spins, and are converged to about 5%, except beside narrow peaks and in dips. Those at the Fermi level are averaged over about 0.1 eV, so beside a steep edge they take in its tail.", "The rest of the states lies in shells that aren't named, such as most elements' outer s, or in no orbital, as between the atoms. Most metals' empty p shells aren't projected on, so their neighbours' counts and shares take in part of that weight.", "The d shell of Sc is wide enough to take in part of the neighbours' states, so its weight in the filled states and at the Fermi level can be too high.", "These states are calculated without spin–orbit coupling, which would split Sb 5p."], "structure": {"cell": {"a": 4.083, "c": 15.259}, "sites": [["Sc", "4e", 0, 0, 0.1682], ["Nb", "4c", 0, 0.5, 0], ["Sb", "4e", 0, 0, 0.3611]], "relaxed_in": "r²SCAN", "starting_structure": "a calculated one, made by putting other elements into a structure from the Materials Project or the Crystallography Open Database and relaxing it with the learned potential PET-OMat"}, "values": {"filled_shells": {"Sc 3d": {"electrons_per_atom": 2.0, "centre_eV": -1.71, "lower_mark_eV": -5.6, "upper_mark_eV": -0.2}, "Nb 4d": {"electrons_per_atom": 4.4, "centre_eV": -1.94, "lower_mark_eV": -4.7, "upper_mark_eV": -0.4}, "Sb 5s": {"electrons_per_atom": 1.5, "centre_eV": -10.27, "lower_mark_eV": -10.9, "upper_mark_eV": -8.3}, "Sb 5p": {"electrons_per_atom": 3.8, "centre_eV": -3.59, "lower_mark_eV": -5.1, "upper_mark_eV": -1.9}}, "states_at_the_fermi_level_per_eV_per_atom": 0.59, "mean_states_per_eV_per_atom_in_ranges_from_the_fermi_level": {"−1.5 to 0 eV": 0.74, "−0.3 to 0 eV": 0.93, "0 to 0.3 eV": 0.44, "0 to 1.5 eV": 0.58}, "shares_at_the_fermi_level_percent": {"Sc 3d": 48, "Nb 4d": 40, "Sb 5p": 5, "the rest": 7}, "states_at_the_fermi_level_per_eV_per_atom_of_its_element": {"Sc 3d": 0.85, "Nb 4d": 0.71, "Sb 5s": 0.006, "Sb 5p": 0.089}}, "ground_state": {"method": "r²SCAN", "program": "our DFT code", "energy_above_hull_meV_per_atom": 34, "magnetic_order": "none"}, "notes_on_the_results": {"notes": ["Within 1.5 eV of the Fermi level the density of states, per eV and atom and averaged over about 0.1 eV, is highest (1.06) at −0.25 eV. It stays above half of that from −0.78 to +0.03 eV. Within 1.5 eV of the Fermi level it is lowest (0.40) at +0.35 eV."]}, "run_times": {"this_property": ["Our DFT code, r²SCAN single point with density of states (6 atoms, 9×9×9 k-mesh, 17×17×17 k-mesh for the density of states): 18 s on 16 vCPUs (AMD EPYC)."]}}